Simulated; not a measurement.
{"material": "amorphous SiO₂/largely crystalline HfO₂ with an oxide layer of 75% Sn and 25% Tc", "family": "dipole layers between amorphous silica and largely crystalline hafnia", "design": {"dopant": "Tc", "codopant": "Sn", "share": 75}, "added_cations_1e14_per_cm2": {"Sn": 5.44, "Tc": 1.81}, "method": "Learned potentials made this structure. NEP89 quenched the two films, and PET-MAD relaxed them, and then, with every mass set to 25 u, melted the middle of the stack at 5000 K, held it at 3200 K for 4.5 ps, cooled it to 1400 K in 9 ps and then to 100 K, and relaxed it. r²SCAN at 500 eV (PAW, Γ point, dipole correction) then relaxed it for up to 12 steps, towards 0.12 eV/Å. Atoms tagged 0 stayed where the potentials put them, and those tagged 2 moved as one body. The undoped stacks' and crystalline oxides' values were calculated beforehand in the DFT code, with the same PAW files. A threshold shift is the vacuum step of a blank, which is the same stack with a layer of HfO₂, less this stack's. In trials with Tc alone, no chain of bonds joined the silica to the hafnia in 8 of 11 cells. The shift of such a cell is that of two separate faces with the oxide between them, and not of a bonded gate stack.", "check_against_measurements": "This method missed its check: for six elements, differences between mean shifts were 0.32 V off, where 0.25 was allowed and predicting no change gives 0.44. That supports a large change's direction, and not its size. The other quantities are unchecked. No measured shift was compared for Sn. No measured shift was compared for Tc.", "limits": "There is no silicon channel, gate metal or fixed charge, and the layer was put at the interface by hand. The potentials have no explicit long-range electrostatics. PET-MAD's energies favour large dipoles more than r²SCAN's do, so it probably exaggerates differences between layers. The slab's free faces can set its gap. The melt's height is fixed by an assumed volume for each oxide, which the added thickness mostly repeats.", "note": "This is one small glass. Its step scatters from glass to glass by 0.6 to 1.2 V, depending on the layer, so only the mean of many is a prediction. A state's shares are as the DFT code divides it among the atoms, and another division would give other shares.", "zero_of_the_shifts": "The blank only adds HfO₂ to HfO₂, which should shift nothing, yet its vacuum step lies 0.26 ± 0.05 V from that of the stack with no layer, for an unknown cause. So the zero of these shifts is unsure by about that much, and those from the blank were mostly more negative than the measured ones.", "threshold_shift_of_all_cells_V": {"mean": 0.016, "standard_error": 0.079, "cells": 110, "mean_from_the_stack_with_no_layer": 0.303}, "r2SCAN": {"vacuum_step_hafnia_less_silica_eV": -1.484, "slab_gap_eV": 0.84, "highest_filled_state_shares": {"Si": 0.0, "O": 0.96, "Hf": 0.03, "Tc": 0.0, "Sn": 0.01}, "lowest_empty_state_shares": {"Si": 0.0, "O": 0.45, "Hf": 0.04, "Tc": 0.5, "Sn": 0.0}, "threshold_shift_V": -0.044, "largest_force_left_eV_per_angstrom": 0.084, "dopants": {"Sn": {"effective_coordination_number": 5.06, "oxygen_bond_angstrom": 2.034, "share_of_its_oxygens_on_Si": 0.26, "share_of_its_oxygens_on_Hf": 0.57}, "Tc": {"effective_coordination_number": 4.28, "oxygen_bond_angstrom": 1.749, "share_of_its_oxygens_on_Si": 0.0, "share_of_its_oxygens_on_Hf": 0.67}}, "Si_O_Si_bridges": 45, "oxygens_on_one_Si": 6, "O_O_bonds": 0}, "structure_from_the_learned_potentials": {"cell_angstrom": [10.5, 10.5, 30.0], "elements": "Si O O O O O O O O O Si O Si O O Si Si Si O O O O Si O O O O O Si O O Si O O O Si Si O O O O O O O O Si O Si O O Si Si Si O Si Si Si Si O O Si O O Si O O O Si O O Si O O O Hf Hf Hf O O Hf Hf O O O O Hf O O O Hf O O Hf O O O Hf O O Hf Hf Hf O Hf O O O O Hf O Hf O O O Hf Hf O O O O Hf O Hf O Hf O O O O Hf O O O O O O O Hf O O O O Hf Hf Tc Sn Sn Sn O O O O O O O O O O O O O O O O O Tc O Sn Sn O Sn", "tags": "101111111000101100001001001001001111110001001000101111111000110011000111211211111111222211121212121221211221222221112122212122121222112111211222111111111111111111111111111", "positions_angstrom": [[6.732, 4.344, 11.659], [1.604, 3.578, 8.572], [9.071, 1.6, 9.527], [2.636, 0.815, 12.37], [7.374, 2.871, 11.505], [8.111, 9.69, 9.774], [6.964, 0.235, 11.944], [5.8, 4.681, 10.352], [5.531, 9.301, 10.389], [5.848, 6.997, 8.935], [1.526, 3.075, 7.039], [8.261, 9.441, 5.308], [7.808, 1.561, 12.381], [1.726, 1.472, 6.973], [9.937, 6.969, 11.745], [0.849, 6.776, 10.994], [8.939, 3.014, 5.954], [4.393, 4.19, 6.981], [9.164, 0.213, 7.431], [5.529, 4.785, 5.922], [4.222, 1.118, 10.263], [5.599, 0.946, 6.136], [9.341, 0.075, 5.813], [9.369, 1.156, 12.086], [7.541, 5.536, 7.492], [2.897, 3.779, 6.375], [3.098, 0.977, 16.756], [0.413, 10.182, 5.551], [8.28, 0.438, 8.751], [1.927, 7.181, 12.118], [4.138, 5.215, 8.214], [7.196, 8.347, 5.94], [1.136, 5.254, 10.502], [7.491, 8.084, 11.704], [0.554, 0.026, 10.17], [10.174, 1.319, 10.678], [1.403, 9.326, 9.432], [6.062, 4.553, 13.119], [1.435, 9.415, 7.791], [3.192, 10.084, 5.903], [8.231, 4.339, 5.25], [0.472, 2.697, 10.806], [5.116, 2.912, 7.676], [6.744, 0.899, 8.466], [8.46, 6.797, 9.604], [7.1, 5.345, 5.932], [7.702, 2.66, 6.977], [7.386, 6.855, 8.436], [2.911, 9.367, 10.029], [7.171, 6.848, 5.252], [1.543, 3.719, 10.187], [4.91, 5.801, 9.555], [3.6, 1.882, 11.557], [7.421, 1.863, 13.918], [4.316, 10.106, 9.717], [8.431, 6.846, 11.224], [7.021, 9.456, 10.973], [1.708, 10.411, 6.535], [7.702, 8.119, 7.469], [9.097, 1.572, 5.162], [5.003, 5.165, 14.193], [4.937, 1.381, 18.582], [4.488, 10.1, 8.132], [6.295, 1.896, 7.274], [0.854, 7.842, 9.765], [8.899, 3.729, 16.159], [5.653, 8.899, 5.958], [4.717, 10.113, 6.523], [10.487, 3.394, 6.465], [2.908, 3.239, 10.944], [3.519, 6.941, 12.19], [3.968, 6.475, 10.684], [4.707, 5.985, 24.838], [5.424, 6.832, 18.364], [1.69, 5.375, 17.952], [6.146, 9.488, 23.311], [9.452, 0.935, 20.809], [0.854, 6.092, 21.281], [4.671, 3.839, 15.11], [5.47, 0.635, 20.352], [1.928, 7.668, 20.506], [1.746, 9.611, 17.821], [6.188, 2.544, 21.187], [6.151, 5.85, 21.126], [2.266, 5.987, 24.787], [0.896, 2.488, 23.306], [9.958, 9.487, 24.838], [5.031, 0.738, 23.02], [7.408, 3.731, 18.551], [7.261, 4.159, 20.635], [0.439, 0.589, 19.342], [10.28, 7.738, 23.023], [2.24, 8.233, 16.541], [5.032, 7.736, 23.024], [3.701, 10.124, 20.305], [10.282, 4.238, 23.022], [10.452, 4.316, 20.466], [2.266, 2.488, 24.779], [7.978, 6.58, 16.818], [8.812, 4.236, 24.415], [6.149, 2.487, 23.316], [9.004, 7.682, 20.998], [9.958, 5.987, 24.838], [5.5, 7.614, 20.123], [3.618, 2.344, 21.062], [5.032, 4.236, 23.024], [2.307, 0.735, 22.824], [2.454, 7.153, 18.501], [0.897, 5.988, 23.312], [2.266, 9.491, 24.784], [3.56, 4.235, 24.412], [7.517, 2.49, 24.794], [7.56, 4.233, 22.831], [10.258, 5.279, 18.549], [3.715, 4.32, 20.768], [4.136, 2.913, 17.477], [7.559, 0.742, 22.831], [9.182, 9.581, 21.373], [7.558, 7.737, 22.83], [4.707, 9.486, 24.835], [3.56, 0.735, 24.409], [5.556, 6.352, 15.106], [6.146, 5.986, 23.314], [10.466, 7.741, 19.596], [3.561, 7.736, 24.413], [7.516, 9.49, 24.784], [6.038, 9.35, 21.245], [2.31, 4.239, 22.825], [1.352, 9.482, 21.244], [8.811, 7.736, 24.414], [9.96, 2.486, 24.835], [10.28, 0.736, 23.02], [4.225, 8.526, 16.504], [1.974, 4.458, 19.78], [4.707, 2.484, 24.838], [9.42, 9.121, 17.48], [7.706, 7.927, 19.517], [2.257, 0.881, 20.706], [7.517, 5.988, 24.786], [0.735, 2.37, 21.231], [8.831, 5.544, 20.792], [2.309, 7.737, 22.829], [0.896, 9.487, 23.31], [8.812, 0.737, 24.414], [8.607, 2.881, 17.563], [6.152, 7.382, 16.638], [4.98, 10.439, 16.892], [9.579, 7.154, 17.784], [2.598, 4.061, 16.893], [2.371, 2.023, 18.775], [3.79, 5.771, 13.286], [0.774, 6.781, 16.602], [4.607, 4.086, 19.056], [7.773, 0.674, 19.688], [4.164, 8.344, 12.682], [4.701, 0.214, 14.648], [5.753, 9.586, 18.764], [3.726, 6.654, 20.728], [8.88, 2.962, 20.857], [8.173, 1.273, 17.144], [5.619, 1.872, 16.354], [6.742, 9.361, 16.464], [0.423, 1.37, 16.494], [7.918, 5.426, 11.723], [2.0, 9.088, 14.796], [1.426, 0.885, 17.712], [10.029, 2.825, 18.547], [7.756, 9.732, 18.279], [5.509, 2.098, 14.368], [4.762, 2.322, 12.559], [3.281, 9.865, 13.557]]}, "structure_after_r2SCAN": {"cell_angstrom": [10.5, 10.5, 30.0], "elements": "Si O O O O O O O O O Si O Si O O Si Si Si O O O O Si O O O O O Si O O Si O O O Si Si O O O O O O O O Si O Si O O Si Si Si O Si Si Si Si O O Si O O Si O O O Si O O Si O O O Hf Hf Hf O O Hf Hf O O O O Hf O O O Hf O O Hf O O O Hf O O Hf Hf Hf O Hf O O O O Hf O Hf O O O Hf Hf O O O O Hf O Hf O Hf O O O O Hf O O O O O O O Hf O O O O Hf Hf Tc Sn Sn Sn O O O O O O O O O O O O O O O O O Tc O Sn Sn O Sn", "tags": "101111111000101100001001001001001111110001001000101111111000110011000111211211111111222211121212121221211221222221112122212122121222112111211222111111111111111111111111111", "positions_angstrom": [[6.762, 4.342, 11.634], [1.604, 3.578, 8.572], [9.074, 1.6, 9.527], [2.63, 0.906, 12.282], [7.408, 2.873, 11.469], [8.112, 9.685, 9.77], [6.992, 0.245, 11.939], [5.797, 4.7, 10.363], [5.518, 9.332, 10.41], [5.848, 6.997, 8.935], [1.526, 3.075, 7.039], [8.261, 9.441, 5.308], [7.852, 1.565, 12.35], [1.726, 1.472, 6.973], [9.93, 7.012, 11.746], [0.834, 6.795, 10.989], [8.939, 3.014, 5.954], [4.393, 4.19, 6.981], [9.164, 0.213, 7.431], [5.529, 4.785, 5.922], [4.236, 1.164, 10.21], [5.599, 0.946, 6.136], [9.341, 0.075, 5.813], [9.407, 1.152, 12.076], [7.541, 5.536, 7.492], [2.897, 3.779, 6.375], [3.028, 1.127, 16.531], [0.413, 10.182, 5.551], [8.28, 0.438, 8.751], [1.922, 7.182, 12.11], [4.138, 5.215, 8.214], [7.196, 8.347, 5.94], [1.088, 5.273, 10.492], [7.465, 8.082, 11.691], [0.56, 0.03, 10.153], [10.194, 1.324, 10.66], [1.413, 9.335, 9.424], [6.108, 4.526, 13.119], [1.435, 9.415, 7.791], [3.192, 10.084, 5.903], [8.231, 4.339, 5.25], [0.49, 2.701, 10.797], [5.116, 2.912, 7.676], [6.744, 0.899, 8.466], [8.462, 6.795, 9.604], [7.1, 5.345, 5.932], [7.702, 2.66, 6.977], [7.386, 6.855, 8.436], [2.912, 9.403, 10.045], [7.171, 6.848, 5.252], [1.528, 3.751, 10.172], [4.906, 5.806, 9.543], [3.61, 1.958, 11.478], [7.462, 1.892, 13.879], [4.318, 10.134, 9.71], [8.428, 6.86, 11.221], [7.019, 9.465, 10.966], [1.708, 10.411, 6.535], [7.702, 8.119, 7.469], [9.097, 1.572, 5.162], [5.027, 5.215, 14.127], [4.767, 1.631, 18.406], [4.488, 10.1, 8.132], [6.295, 1.896, 7.274], [0.867, 7.854, 9.762], [8.739, 3.857, 15.957], [5.653, 8.899, 5.958], [4.717, 10.113, 6.523], [10.487, 3.394, 6.465], [2.92, 3.316, 10.892], [3.517, 6.963, 12.143], [3.946, 6.506, 10.638], [4.603, 6.238, 24.603], [5.342, 7.031, 18.198], [1.658, 5.551, 17.774], [6.042, 9.741, 23.076], [9.317, 1.187, 20.607], [0.742, 6.339, 21.05], [4.69, 3.915, 15.084], [5.375, 0.902, 20.136], [1.828, 7.92, 20.285], [1.581, 9.791, 17.51], [6.074, 2.809, 20.958], [6.029, 6.089, 20.911], [2.161, 6.24, 24.552], [0.791, 2.74, 23.071], [9.854, 9.739, 24.603], [4.927, 0.99, 22.785], [7.218, 3.808, 18.314], [7.15, 4.411, 20.375], [0.316, 0.824, 19.025], [10.176, 7.99, 22.788], [2.169, 8.369, 16.328], [4.928, 7.988, 22.789], [3.582, 10.322, 20.052], [10.177, 4.49, 22.787], [10.353, 4.56, 20.254], [2.161, 2.74, 24.544], [7.91, 6.687, 16.718], [8.708, 4.488, 24.18], [6.045, 2.739, 23.081], [8.904, 7.923, 20.777], [9.854, 6.239, 24.602], [5.372, 7.856, 19.937], [3.533, 2.561, 20.857], [4.927, 4.488, 22.788], [2.203, 0.987, 22.589], [2.369, 7.365, 18.304], [0.792, 6.24, 23.077], [2.161, 9.743, 24.549], [3.455, 4.487, 24.177], [7.412, 2.742, 24.559], [7.455, 4.485, 22.596], [10.225, 5.466, 18.358], [3.653, 4.553, 20.566], [4.168, 3.171, 17.244], [7.455, 0.995, 22.596], [9.056, 9.834, 21.146], [7.454, 7.989, 22.595], [4.602, 9.738, 24.6], [3.455, 0.988, 24.174], [5.563, 6.436, 14.992], [6.042, 6.238, 23.078], [10.364, 7.973, 19.383], [3.456, 7.988, 24.178], [7.412, 9.743, 24.549], [5.916, 9.612, 21.021], [2.205, 4.491, 22.59], [1.213, 9.75, 21.001], [8.706, 7.989, 24.179], [9.856, 2.738, 24.6], [10.176, 0.989, 22.785], [4.144, 8.679, 16.313], [1.896, 4.657, 19.601], [4.603, 2.737, 24.603], [9.332, 9.274, 17.269], [7.572, 8.184, 19.347], [2.186, 1.112, 20.489], [7.412, 6.24, 24.551], [0.613, 2.564, 20.972], [8.709, 5.786, 20.516], [2.204, 7.989, 22.594], [0.792, 9.74, 23.075], [8.708, 0.989, 24.179], [8.449, 2.981, 17.344], [6.118, 7.53, 16.485], [4.909, 10.576, 16.701], [9.546, 7.317, 17.564], [2.587, 4.268, 16.705], [2.263, 2.251, 18.549], [3.816, 5.766, 13.201], [0.72, 6.92, 16.387], [4.546, 4.336, 18.848], [7.658, 0.917, 19.462], [4.163, 8.357, 12.666], [4.681, 0.315, 14.506], [5.654, 9.849, 18.547], [3.604, 6.875, 20.529], [8.754, 3.216, 20.659], [8.152, 1.339, 16.911], [5.65, 1.953, 16.227], [6.68, 9.478, 16.276], [0.411, 1.714, 16.321], [7.936, 5.433, 11.72], [1.919, 9.237, 14.593], [1.392, 1.078, 17.505], [9.821, 3.031, 18.375], [7.681, 9.922, 18.078], [5.553, 2.176, 14.249], [4.771, 2.41, 12.476], [3.278, 9.939, 13.417]]}, "run_times": ["melt and quench of 2 cells with the learned potential PET-MAD, 64 runs (171 atoms): 4,347 to 7,940 s each on 4 vCPUs (AMD EPYC).", "r²SCAN relaxation, 126 runs (171 atoms): 133 to 1,594 s each on 16 vCPUs (AMD EPYC, Intel Xeon).", "HSE06 single point, 4 runs (171 atoms): 742 to 1,314 s each on 16 vCPUs (AMD EPYC)."]}